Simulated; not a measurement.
{"formula": "YRuGa5", "space_group": "P4/mmm", "property": "relaxed structure and formation energy", "method": {"name": "r²SCAN", "program": "dft", "known_error": "On alloys and other crystals with few anions or none in our tests, it missed measured formation enthalpies by 0.05 eV per atom and volumes by 1.5% on average. Its competing phases and elements may have used any of our builds. Put on one zero, their energies agreed within 0.13 meV per atom in nine of ten, but about one magnetic run in fifty ended in another state."}, "notes": ["A learned potential took the relaxation's first steps, and DFT finished it. No distortion of lower symmetry was looked for, except any that an order of spins or orbitals brings, so the crystal may be unstable against one.", "The hull is built from a list of measured and predicted phases of these elements, in the same method. Most of those were relaxed by a learned potential and then loosely by DFT, which in a few left the potential's cell as it was.", "In our tests the cohesive energies of 22 transition metals missed by 0.4 eV per atom on average, and a compound carries its elements' errors in proportion.", "The states at the Fermi level are averaged over about 0.1 eV.", "A label such as Ga1 counts that element's sites, in the structure's order.", "The formation energy is relative to hcp Y (ferromagnetic in r²SCAN, unlike the real metal; the moments lower that metal by about 40 meV per Y atom), hcp Ru and α-Ga.", "Our list of phases has no other structure of this formula, so none was compared."], "values": {"formation_energy_eV_per_atom": -0.518, "energy_above_hull_meV_per_atom": 41, "cohesive_energy_eV_per_atom": 4.03, "band_gap_eV": 0.0, "states_at_fermi_level_per_eV_per_atom": 0.31, "unenhanced_sommerfeld_coefficient_mJ_per_K2_per_mol_of_atoms": 0.73, "density_g_per_cm3": 7.09, "volume_Å3_per_atom": 18.02, "magnetic_order": "none", "dimensions_of_bonding": 3, "is_polar": false, "nearest_neighbours_Å": {"Ru–Ga": 2.52, "Ga–Ga": 2.65, "Y–Ga": 3.0}, "neighbours": {"Y": "12 Ga (8 at 3.00 and 4 at 3.03 Å) and 2 Ru at 3.43 Å", "Ru": "8 Ga at 2.52 Å and 2 Y at 3.43 Å", "Ga1": "8 Ga at 3.00 Å and 4 Y at 3.03 Å [cuboctahedron]", "Ga2": "2 Ru at 2.52 Å, 7 Ga (1 at 2.65, 2 at 3.00 and 4 at 3.03 Å) and 2 Y at 3.00 Å"}, "lowest_mixture_of_other_formulas": [{"formula": "RuGa3", "space_group": "P4_2/mnm", "share_of_atoms": 0.571, "formation_energy_eV_per_atom": -0.398, "structure_is_from": "the Materials Project"}, {"formula": "YGa2", "space_group": "P6/mmm", "share_of_atoms": 0.429, "formation_energy_eV_per_atom": -0.773, "structure_is_from": "the Materials Project"}], "energy_above_that_mixture_meV_per_atom": 41}, "structure": {"cell": {"a": 4.287, "c": 6.862}, "sites": [["Y", "1a", 0, 0, 0], ["Ru", "1b", 0, 0, 0.5], ["Ga", "1c", 0.5, 0.5, 0], ["Ga", "4i", 0, 0.5, 0.3067]], "relaxed_in": "r²SCAN", "before_relaxation": {"source": "a calculated one from the Alexandria database", "space_group": "P4/mmm", "cell": {"a": 4.335, "c": 6.902}, "sites": [["Y", "1a", 0, 0, 0], ["Ru", "1b", 0, 0, 0.5], ["Ga", "1c", 0.5, 0.5, 0], ["Ga", "4i", 0, 0.5, 0.3065]]}}, "notes_on_the_results": {"notes": ["The relaxed crystal is itself among the listed phases, one from Alexandria.", "No lower state came from starting with parallel or opposed spins."]}, "run_times": {"relaxation_and_ground_state": ["The learned potential PET-MAD, first guess at the structure, which DFT may not use (7 atoms): 12 s on 4 vCPUs (Intel Xeon).", "r²SCAN single point, 9 runs: from 7 s (7 atoms, 72 k-points, spin-polarised) to 25 s (14 atoms, 128 k-points, spin-polarised, light settings) on 4 vCPUs (AMD EPYC), summing to 2.2 min.", "r²SCAN relaxation (7 atoms, 294 k-points, 5 steps): 13 s on 4 vCPUs (AMD EPYC).", "r²SCAN relaxation (7 atoms, 640 k-points, 5 steps): 7 s on 16 vCPUs (AMD EPYC).", "r²SCAN single point with band energies (7 atoms, 384 k-points, bands at 179 k-points): 14 s on 4 vCPUs (AMD EPYC).", "Together these used 13 vCPU-minutes."]}}